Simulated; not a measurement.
{"material": "BiOBr on GaS", "family": "stacked monolayers of unlike semiconductors", "design": {"first": "GaS", "second": "BiOBr"}, "what": "The band offsets of one monolayer on another. The barrier for an electron is the second sheet's conduction edge less the first's, and for a hole the first's valence edge less the second's. Where a sheet's two faces are of different elements, the one named last faces the other sheet. A polar sheet's free structure may be given either way up. No sheet's stability was tested. Structures are Cartesian, in Å.", "method": "Each free sheet is relaxed in r²SCAN+rVV10 within its structure type, after a rough relaxation in PBEsol. Its band edges against the vacuum are HSE06's, with r²SCAN's shift by spin–orbit coupling. A slightly strained common cell, relaxed in r²SCAN+rVV10, adds the dipole that joining makes. It stands for a twisted or incommensurate stack, on which the spacing and binding depend. The sheets' mixing of states and screening of each other are left out, as are excitons, and an alloy is one ordered cell. All is in VASP, without spin polarisation.", "check_against_measurements": {"summary": "No barrier for electrons was scored against a measurement in this family. Five between dichalcogenides of Mo, W or Pt were missed by 0.07 eV on average (Baranowski 2017, Li 2021, Catanzaro 2023, Zhao 2024, Zhang 2025). The one that was found for another sheet, from MoS₂ into BN, is converted from two measurements for holes that disagree (Xing 2020, Huberich 2026), and the calculation is 1.3 eV under their mean. The barrier for holes failed its check, mostly through doubtful measurements that it missed by up to 2.8 eV, as from WSe₂ into SnS₂ (Zribi 2019). It was 0.4 to 0.5 eV too small into BN from three dichalcogenides (Ulstrup 2019, Sushko 2020, Magorrian 2022), and 0.4 too large from MoSe₂ into PbI₂ (Xiao 2020). From WS₂ into GaS it is 0.97 eV, against 0.58 for stoichiometric GaS and 0.92 for a sulphur-poor film (Lu 2021). The least change below is a guess from those misses. No binding energy was checked.", "properties": {"barrier for electrons": {"bar": "unchecked", "least_change_taken_as_resolved": "0.6 eV"}}, "failed": {"barrier for holes": "an error in a change of 1.12 eV, against a bar of 0.35 and 1.07 for predicting no change, mostly through three doubtful measurements among nine"}}, "first": {"name": "GaS", "formula": "GaS", "structure_type": "like GaSe, with pairs of bonded cations", "edges_against_the_facing_vacuum_eV": {"r2SCAN": {"valence": -6.477, "conduction": -3.628}, "HSE06": {"valence": -6.811, "conduction": -3.51}, "HSE06_with_spin_orbit_shift": {"valence": -6.807, "conduction": -3.509}}, "edges_in_this_cell's_zone": ["0.34 Å⁻¹ from Γ", "M"], "gap_eV": 3.297, "least_direct_gap_eV": 3.82, "vacuum_rise_from_far_to_facing_side_eV": 0.0, "before_relaxing": {"symbols": ["S", "Ga", "Ga", "S"], "cell": [[3.4958, 0.0, 0.0], [-1.7479, 3.027452, 0.0], [0.0, 0.0, 18.517846]], "positions": [[0.0, 2.018301, 7.0], [0.0, 0.0, 8.038923], [0.0, 0.0, 10.478923], [0.0, 2.018301, 11.517846]]}, "relaxed": {"symbols": ["S", "Ga", "Ga", "S"], "cell": [[3.574396, 0.0, 0.0], [-1.787198, 3.095518, 0.0], [0.0, 0.0, 18.595889]], "positions": [[-0.0, 2.063679, 7.0], [-0.0, 0.0, 8.078039], [-0.0, 0.0, 10.51785], [-0.0, 2.063679, 11.595889]]}}, "second": {"name": "BiOBr", "formula": "BiOBr", "structure_type": "square, like PbFCl", "edges_against_the_facing_vacuum_eV": {"r2SCAN": {"valence": -7.564, "conduction": -4.671}, "HSE06": {"valence": -7.965, "conduction": -4.554}, "HSE06_with_spin_orbit_shift": {"valence": -7.905, "conduction": -4.822}}, "edges_in_this_cell's_zone": ["0.43 Å⁻¹ from Γ", "Γ"], "gap_eV": 3.083, "least_direct_gap_eV": 3.576, "vacuum_rise_from_far_to_facing_side_eV": 0.0, "before_relaxing": {"symbols": ["Br", "Bi", "O", "O", "Bi", "Br"], "cell": [[3.876, 0.0, 0.0], [0.0, 3.876, 0.0], [0.0, 0.0, 19.5568]], "positions": [[0.0, 1.938, 7.0], [1.938, 0.0, 8.57], [0.0, 0.0, 9.7784], [1.938, 1.938, 9.7784], [0.0, 1.938, 10.9868], [1.938, 0.0, 12.5568]]}, "relaxed": {"symbols": ["Br", "Bi", "O", "O", "Bi", "Br"], "cell": [[3.898325, 0.0, 0.0], [0.0, 3.898325, 0.0], [0.0, 0.0, 19.696938]], "positions": [[0.0, 1.949162, 7.0], [1.949162, 0.0, 8.593389], [0.0, 0.0, 9.848469], [1.949162, 1.949162, 9.848469], [0.0, 1.949162, 11.103549], [1.949162, 0.0, 12.696938]]}}, "alignment": "type II, with electrons in BiOBr and holes in GaS, 1.97 eV apart", "barriers_from_first_into_second_eV": {"electron": -1.326, "hole": 1.112}, "stack": {"principal_strains": [[-0.0072, -0.0122], [0.0126, 0.0073]], "spacing_A": 3.422, "rigid_binding_meV_per_A2": 11.87, "rise_of_second_sheet_by_the_dipole_eV": -0.014, "before_relaxing": {"symbols": ["S", "Ga", "Ga", "S", "S", "Ga", "Ga", "S", "S", "Ga", "Ga", "S", "S", "Ga", "Ga", "S", "S", "Ga", "Ga", "S", "S", "Ga", "Ga", "S", "S", "Ga", "Ga", "S", "S", "Ga", "Ga", "S", "S", "Ga", "Ga", "S", "S", "Ga", "Ga", "S", "S", "Ga", "Ga", "S", "S", "Ga", "Ga", "S", "S", "Ga", "Ga", "S", "S", "Ga", "Ga", "S", "S", "Ga", "Ga", "S", "S", "Ga", "Ga", "S", "S", "Ga", "Ga", "S", "S", "Ga", "Ga", "S", "S", "Ga", "Ga", "S", "S", "Ga", "Ga", "S", "Br", "Bi", "O", "O", "Bi", "Br", "Br", "Bi", "O", "O", "Bi", "Br", "Br", "Bi", "O", "O", "Bi", "Br", "Br", "Bi", "O", "O", "Bi", "Br", "Br", "Bi", "O", "O", "Bi", "Br", "Br", "Bi", "O", "O", "Bi", "Br", "Br", "Bi", "O", "O", "Bi", "Br", "Br", "Bi", "O", "O", "Bi", "Br", "Br", "Bi", "O", "O", "Bi", "Br", "Br", "Bi", "O", "O", "Bi", "Br", "Br", "Bi", "O", "O", "Bi", "Br", "Br", "Bi", "O", "O", "Bi", "Br", "Br", "Bi", "O", "O", "Bi", "Br", "Br", "Bi", "O", "O", "Bi", "Br"], "cell": [[14.177114, 0.0, 0.0], [-5.383414, 15.308301, 0.0], [0.0, 0.0, 27.667827]], "positions": [[7.043893, 10.205533, 7.0], [7.03496, 12.246641, 8.078039], [7.03496, 12.246641, 10.51785], [7.043893, 10.205533, 11.595889], [8.829431, 7.143873, 7.0], [8.820498, 9.18498, 8.078039], [8.820498, 9.18498, 10.51785], [8.829431, 7.143873, 11.595889], [10.61497, 4.082213, 7.0], [10.606037, 6.12332, 8.078039], [10.606037, 6.12332, 10.51785], [10.61497, 4.082213, 11.595889], [12.400508, 1.020553, 7.0], [12.391575, 3.06166, 8.078039], [12.391575, 3.06166, 10.51785], [12.400508, 1.020553, 11.595889], [3.499614, 10.205533, 7.0], [3.490682, 12.246641, 8.078039], [3.490682, 12.246641, 10.51785], [3.499614, 10.205533, 11.595889], [5.285153, 7.143873, 7.0], [5.27622, 9.18498, 8.078039], [5.27622, 9.18498, 10.51785], [5.285153, 7.143873, 11.595889], [7.070691, 4.082213, 7.0], [7.061758, 6.12332, 8.078039], [7.061758, 6.12332, 10.51785], [7.070691, 4.082213, 11.595889], [8.85623, 1.020553, 7.0], [8.847297, 3.06166, 8.078039], [8.847297, 3.06166, 10.51785], [8.85623, 1.020553, 11.595889], [5.258354, 13.267194, 7.0], [10.632835, 0.0, 8.078039], [10.632835, 0.0, 10.51785], [5.258354, 13.267194, 11.595889], [-0.044664, 10.205533, 7.0], [-0.053597, 12.246641, 8.078039], [-0.053597, 12.246641, 10.51785], [-0.044664, 10.205533, 11.595889], [1.740874, 7.143873, 7.0], [1.731942, 9.18498, 8.078039], [1.731942, 9.18498, 10.51785], [1.740874, 7.143873, 11.595889], [3.526413, 4.082213, 7.0], [3.51748, 6.12332, 8.078039], [3.51748, 6.12332, 10.51785], [3.526413, 4.082213, 11.595889], [5.311951, 1.020553, 7.0], [5.303018, 3.06166, 8.078039], [5.303018, 3.06166, 10.51785], [5.311951, 1.020553, 11.595889], [1.714076, 13.267194, 7.0], [7.088557, 0.0, 8.078039], [7.088557, 0.0, 10.51785], [1.714076, 13.267194, 11.595889], [-3.588942, 10.205533, 7.0], [-3.597875, 12.246641, 8.078039], [-3.597875, 12.246641, 10.51785], [-3.588942, 10.205533, 11.595889], [-1.803404, 7.143873, 7.0], [-1.812337, 9.18498, 8.078039], [-1.812337, 9.18498, 10.51785], [-1.803404, 7.143873, 11.595889], [-0.017866, 4.082213, 7.0], [-0.026798, 6.12332, 8.078039], [-0.026798, 6.12332, 10.51785], [-0.017866, 4.082213, 11.595889], [1.767673, 1.020553, 7.0], [1.75874, 3.06166, 8.078039], [1.75874, 3.06166, 10.51785], [1.767673, 1.020553, 11.595889], [-1.830202, 13.267194, 7.0], [3.544278, 0.0, 8.078039], [3.544278, 0.0, 10.51785], [-1.830202, 13.267194, 11.595889], [8.802633, 13.267194, 7.0], [0.0, 0.0, 8.078039], [0.0, 0.0, 10.51785], [8.802633, 13.267194, 11.595889], [6.905275, 11.651226, 20.667827], [4.181383, 12.197951, 19.074438], [5.822155, 13.291401, 17.819358], [5.264503, 10.557776, 17.819358], [6.905275, 11.651226, 16.564278], [4.181383, 12.197951, 14.970889], [9.071514, 8.370876, 20.667827], [6.347623, 8.917601, 19.074438], [7.988395, 10.01105, 17.819358], [7.430742, 7.277426, 17.819358], [9.071514, 8.370876, 16.564278], [6.347623, 8.917601, 14.970889], [11.237754, 5.090526, 20.667827], [8.513862, 5.637251, 19.074438], [10.154634, 6.7307, 17.819358], [9.596982, 3.997076, 17.819358], [11.237754, 5.090526, 16.564278], [8.513862, 5.637251, 14.970889], [13.403994, 1.810176, 20.667827], [10.680102, 2.3569, 19.074438], [12.320874, 3.45035, 17.819358], [11.763222, 0.716726, 17.819358], [13.403994, 1.810176, 16.564278], [10.680102, 2.3569, 14.970889], [1.45749, 12.744676, 20.667827], [-1.266401, 13.291401, 19.074438], [0.374371, 14.384851, 17.819358], [-0.183282, 11.651226, 17.819358], [1.45749, 12.744676, 16.564278], [-1.266401, 13.291401, 14.970889], [3.62373, 9.464326, 20.667827], [0.899838, 10.011051, 19.074438], [2.54061, 11.104501, 17.819358], [1.982958, 8.370876, 17.819358], [3.62373, 9.464326, 16.564278], [0.899838, 10.011051, 14.970889], [5.78997, 6.183976, 20.667827], [3.066078, 6.730701, 19.074438], [4.70685, 7.82415, 17.819358], [4.149198, 5.090526, 17.819358], [5.78997, 6.183976, 16.564278], [3.066078, 6.730701, 14.970889], [7.956209, 2.903626, 20.667827], [5.232318, 3.45035, 19.074438], [6.87309, 4.5438, 17.819358], [6.315437, 1.810176, 17.819358], [7.956209, 2.903626, 16.564278], [5.232318, 3.45035, 14.970889], [4.739035, 14.931576, 20.667827], [7.398557, 0.17, 19.074438], [9.039329, 1.26345, 17.819358], [3.098263, 13.838126, 17.819358], [4.739035, 14.931576, 16.564278], [7.398557, 0.17, 14.970889], [-1.824054, 10.557776, 20.667827], [9.629168, 11.104501, 19.074438], [-2.907174, 12.197951, 17.819358], [10.712287, 9.464326, 17.819358], [-1.824054, 10.557776, 16.564278], [9.629168, 11.104501, 14.970889], [0.342185, 7.277426, 20.667827], [-2.381706, 7.824151, 19.074438], [-0.740934, 8.9176, 17.819358], [-1.298587, 6.183976, 17.819358], [0.342185, 7.277426, 16.564278], [-2.381706, 7.824151, 14.970889], [2.508425, 3.997076, 20.667827], [-0.215467, 4.5438, 19.074438], [1.425305, 5.63725, 17.819358], [0.867653, 2.903626, 17.819358], [2.508425, 3.997076, 16.564278], [-0.215467, 4.5438, 14.970889], [4.674664, 0.716725, 20.667827], [1.950773, 1.26345, 19.074438], [3.591545, 2.3569, 17.819358], [-2.349521, 14.931576, 17.819358], [4.674664, 0.716725, 16.564278], [1.950773, 1.26345, 14.970889], [-3.990294, 13.838126, 20.667827], [7.462928, 14.384851, 19.074438], [0.31, 0.17, 17.819358], [8.546048, 12.744676, 17.819358], [-3.990294, 13.838126, 16.564278], [7.462928, 14.384851, 14.970889]]}, "relaxed": {"symbols": ["S", "Ga", "Ga", "S", "S", "Ga", "Ga", "S", "S", "Ga", "Ga", "S", "S", "Ga", "Ga", "S", "S", "Ga", "Ga", "S", "S", "Ga", "Ga", "S", "S", "Ga", "Ga", "S", "S", "Ga", "Ga", "S", "S", "Ga", "Ga", "S", "S", "Ga", "Ga", "S", "S", "Ga", "Ga", "S", "S", "Ga", "Ga", "S", "S", "Ga", "Ga", "S", "S", "Ga", "Ga", "S", "S", "Ga", "Ga", "S", "S", "Ga", "Ga", "S", "S", "Ga", "Ga", "S", "S", "Ga", "Ga", "S", "S", "Ga", "Ga", "S", "S", "Ga", "Ga", "S", "Br", "Bi", "O", "O", "Bi", "Br", "Br", "Bi", "O", "O", "Bi", "Br", "Br", "Bi", "O", "O", "Bi", "Br", "Br", "Bi", "O", "O", "Bi", "Br", "Br", "Bi", "O", "O", "Bi", "Br", "Br", "Bi", "O", "O", "Bi", "Br", "Br", "Bi", "O", "O", "Bi", "Br", "Br", "Bi", "O", "O", "Bi", "Br", "Br", "Bi", "O", "O", "Bi", "Br", "Br", "Bi", "O", "O", "Bi", "Br", "Br", "Bi", "O", "O", "Bi", "Br", "Br", "Bi", "O", "O", "Bi", "Br", "Br", "Bi", "O", "O", "Bi", "Br", "Br", "Bi", "O", "O", "Bi", "Br"], "cell": [[14.177114, 0.0, 0.0], [-5.383414, 15.308301, 0.0], [0.0, 0.0, 27.689188]], "positions": [[7.043962, 10.206478, 7.005398], [7.03988, 12.248322, 8.101118], [7.038631, 12.254686, 10.536631], [7.047192, 10.213775, 11.628379], [8.831275, 7.143799, 7.008614], [8.819693, 9.190076, 8.097954], [8.817222, 9.190068, 10.533424], [8.836016, 7.152648, 11.628903], [10.620118, 4.082257, 7.004733], [10.605482, 6.122761, 8.101091], [10.605124, 6.120567, 10.535025], [10.619437, 4.08816, 11.638698], [12.399471, 1.021498, 7.007387], [12.393394, 3.06533, 8.100084], [12.385247, 3.064183, 10.534543], [12.403883, 1.023685, 11.63465], [3.502378, 10.206512, 7.005853], [3.493948, 12.245576, 8.105821], [3.49272, 12.248419, 10.547207], [3.498076, 10.201987, 11.641622], [5.288173, 7.14325, 7.011937], [5.275295, 9.189078, 8.102672], [5.273069, 9.187044, 10.543417], [5.288224, 7.139996, 11.636991], [7.076296, 4.081939, 7.010531], [7.063038, 6.123292, 8.105898], [7.064946, 6.121122, 10.54484], [7.076082, 4.079716, 11.639902], [8.855096, 1.021678, 7.013513], [8.85293, 3.066969, 8.103606], [8.850229, 3.067748, 10.541311], [8.85966, 1.022818, 11.632214], [5.261238, 13.265998, 7.010349], [10.631207, 0.001465, 8.102649], [10.632883, 0.002296, 10.539015], [5.264691, 13.271876, 11.632322], [-0.042417, 10.206179, 7.003454], [-0.04889, 12.247264, 8.099516], [-0.050972, 12.252178, 10.532329], [-0.055009, 10.207257, 11.613727], [1.746017, 7.144811, 7.007563], [1.730788, 9.189627, 8.099552], [1.727629, 9.188643, 10.536871], [1.734289, 7.144781, 11.625479], [3.534849, 4.083481, 7.005418], [3.517109, 6.12272, 8.105504], [3.517113, 6.120831, 10.544989], [3.521868, 4.080782, 11.641333], [5.314764, 1.023176, 7.010024], [5.306013, 3.06609, 8.105904], [5.30122, 3.065961, 10.546802], [5.306604, 1.01857, 11.640545], [1.720259, 13.267113, 7.00827], [7.084418, 0.000129, 8.106716], [1.701771, 15.30655, 10.548046], [1.713803, 13.262837, 11.644249], [-3.588355, 10.204584, 7.0], [-3.596967, 12.24355, 8.097092], [-3.603149, 12.242832, 10.527944], [-3.583482, 10.200958, 11.622307], [-1.801377, 7.142298, 7.006146], [-1.814618, 9.187896, 8.093958], [-1.818548, 9.184136, 10.524876], [-1.792959, 7.136854, 11.609099], [-0.012704, 4.080088, 7.005035], [-0.026143, 6.122186, 8.09613], [-0.024381, 6.118943, 10.523124], [-0.011874, 4.075822, 11.606013], [1.766688, 1.019701, 7.010117], [1.764818, 3.066645, 8.096277], [1.764175, 3.066419, 10.525098], [1.76495, 1.017657, 11.598567], [-1.826693, 13.264868, 7.007572], [3.542769, 0.000678, 8.097486], [3.545093, 0.000468, 10.527065], [-1.836148, 13.265841, 11.605573], [8.805614, 13.265732, 7.002655], [8.787533, 15.30648, 8.099009], [8.784074, 15.302328, 10.531938], [8.81086, 13.264921, 11.633657], [6.903547, 11.651216, 20.68861], [4.180413, 12.196514, 19.10676], [5.82198, 13.291648, 17.865537], [5.263532, 10.557384, 17.862354], [6.905371, 11.650497, 16.62065], [4.175277, 12.191576, 15.042368], [9.071225, 8.369658, 20.688219], [6.345591, 8.917094, 19.106536], [7.986932, 10.011606, 17.865534], [7.430125, 7.276673, 17.86245], [9.070358, 8.36888, 16.621945], [6.343706, 8.90909, 15.042775], [11.23686, 5.08972, 20.688181], [8.511112, 5.636607, 19.107041], [10.152082, 6.730496, 17.866325], [9.596489, 3.996061, 17.862351], [11.235599, 5.088166, 16.624006], [8.512957, 5.627848, 15.040857], [13.403033, 1.808893, 20.688531], [10.676775, 2.355732, 19.108485], [12.317968, 3.449152, 17.866779], [11.761541, 0.716173, 17.862052], [13.400341, 1.807384, 16.624793], [10.679118, 2.34938, 15.035224], [1.456909, 12.743594, 20.688592], [-1.266486, 13.291803, 19.10682], [0.375097, 14.385086, 17.868337], [-0.183505, 11.649209, 17.864528], [1.457854, 12.745599, 16.620964], [-1.252597, 13.292003, 15.070334], [3.623462, 9.462867, 20.689188], [0.899247, 10.011543, 19.107849], [2.541162, 11.10318, 17.868035], [1.98179, 8.368652, 17.863633], [3.621521, 9.466256, 16.619432], [0.91608, 10.00649, 15.056697], [5.789702, 6.183563, 20.688915], [3.065716, 6.731293, 19.108139], [4.706946, 7.822114, 17.867932], [4.149144, 5.08942, 17.862522], [5.786276, 6.186205, 16.619215], [3.07631, 6.725771, 15.044705], [7.956318, 2.902066, 20.688844], [5.232369, 3.450218, 19.107709], [6.871866, 4.541805, 17.865347], [6.315653, 1.8102, 17.862772], [7.953764, 2.905218, 16.618739], [5.234017, 3.446566, 15.037201], [4.739376, 14.931141, 20.688765], [7.398763, 0.16932, 19.107424], [9.039236, 1.262643, 17.864675], [3.097803, 13.837916, 17.861795], [4.737978, 14.931653, 16.619644], [7.392617, 0.166598, 15.038503], [-1.825351, 10.556217, 20.688369], [9.62764, 11.102812, 19.108864], [-2.910835, 12.197035, 17.866429], [10.710785, 9.466018, 17.863611], [-1.825431, 10.555131, 16.625933], [9.61776, 11.113846, 15.043997], [0.341413, 7.276614, 20.688505], [-2.381878, 7.822476, 19.108555], [-0.742425, 8.918127, 17.866504], [-1.300952, 6.185247, 17.864274], [0.343488, 7.275136, 16.625411], [-2.39477, 7.83875, 15.058494], [2.505912, 3.996672, 20.688481], [-0.215594, 4.541986, 19.10755], [1.425541, 5.638479, 17.867757], [0.86565, 2.903701, 17.864739], [2.511583, 3.995942, 16.624151], [-0.222313, 4.557401, 15.072008], [4.674209, 0.715096, 20.688514], [1.950489, 1.263368, 19.106915], [3.592299, 2.358351, 17.868308], [-2.350544, 14.930556, 17.864759], [4.676868, 0.716313, 16.622332], [1.954843, 1.271305, 15.076305], [-3.991586, 13.837837, 20.688342], [7.460264, 14.383665, 19.108962], [0.306855, 0.168442, 17.86762], [8.544674, 12.745462, 17.862095], [-3.994188, 13.835452, 16.626183], [7.456817, 14.386042, 15.036401]]}}, "run_times": ["r²SCAN+rVV10 relaxation of a free sheet in VASP, on 9×9 k-points (4 atoms): 364 s on 16 vCPUs (AMD EPYC).", "r²SCAN and HSE06 bands of a free sheet in VASP, on 18×18 k-points (4 atoms): 616 s on 16 vCPUs (AMD EPYC).", "r²SCAN bands of a free sheet with spin–orbit coupling in VASP, on 36×36 k-points (4 atoms): 1,015 s on 16 vCPUs (AMD EPYC).", "r²SCAN+rVV10 relaxation of a free sheet in VASP, on 8×8 k-points (6 atoms): 520 s on 16 vCPUs (AMD EPYC).", "r²SCAN and HSE06 bands of a free sheet in VASP, on 12×12 k-points (6 atoms): 623 s on 16 vCPUs (Intel Xeon).", "r²SCAN bands of a free sheet with spin–orbit coupling in VASP, on 24×24 k-points (6 atoms): 733 s on 16 vCPUs (AMD EPYC).", "r²SCAN+rVV10 search for the stack's spacing in VASP, on 2×2 k-points (164 atoms): 4,825 s on 60 vCPUs (Intel Xeon).", "r²SCAN+rVV10 relaxation of the stack in VASP, on 2×2 k-points, 2 runs (164 atoms): 11,068 to 15,779 s each on 60 vCPUs (AMD EPYC).", "r²SCAN+rVV10 energy and dipole of the stack in VASP, on 2×2 k-points (164 atoms): 5,023 s on 60 vCPUs (Intel Xeon).", "r²SCAN+rVV10 energy and dipole of the stack's lower sheet in VASP, on 2×2 k-points (80 atoms): 3,380 s on 60 vCPUs (Intel Xeon).", "r²SCAN+rVV10 energy and dipole of the stack's upper sheet in VASP, on 2×2 k-points (84 atoms): 4,113 s on 60 vCPUs (Intel Xeon)."]}